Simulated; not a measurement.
{"formula": "Y2Co5Zn5", "space_group": "Pmmm", "property": "orbital make-up of the electronic states", "method": {"name": "r²SCAN, with Löwdin's projections of the states", "program": "our DFT code", "known_error": "In our tests on 61 crystals, our DFT code and VASP agreed within 0.05 eV on a centre and 1 point on a share nine times in ten, but another choice of orbitals often changes a share by 10 to 60% of itself, and typically moves a centre by 0.1 eV, or by 0.3 for an early metal's d and 0.7 for a metal's p."}, "notes": ["Our DFT code projects the states on free atoms' orbitals, made orthogonal by Löwdin's method, and our own script averages over energy, so counts and shares are approximate.", "A shell's centre is the mean energy of the middle 80% of its filled states, over all its element's atoms, and its marks are the means around their 10% and 90% points. Its count includes its share of the bonds, so a formally empty shell has one too.", "In our tests against measurement (in arXiv:1505.05245 and arXiv:2007.11150), r²SCAN put the d states of Zn and Cd 1.6 to 3.2 eV too high.", "Energies are from the Fermi level, and states are counted down to −12 eV, or −17 for Y 4d and Zn 3d. A shell may have gaps between its marks, so its centre is a mean and needn't be a level. Weight in a distant band can pull a mark far out, and the centre too.", "Densities of states are of both spins, and are converged to about 5%, except beside narrow peaks and in dips. Those at the Fermi level are averaged over about 0.1 eV, so beside a steep edge they take in its tail.", "The rest of the states lies in shells that aren't named, such as most elements' outer s, or in no orbital, as between the atoms. Most metals' empty p shells aren't projected on, so their neighbours' counts and shares take in part of that weight.", "The d shell of Y is wide enough to take in part of the neighbours' states, so its weight in the filled states and at the Fermi level can be too high.", "The remaining notes are on the crystal's structure and ground state.", "r²SCAN puts the magnetic metals Cr, Fe and Co too low in energy beside many of their compounds, so one that has been made can seem unstable, most of all where that element is among its competing phases.", "r²SCAN can give a metal moments that are too large, or that the real one lacks, and can choose the wrong order."], "caution": "The crystal's structure or ground state is in some doubt; see the notes after the results.", "values": {"filled_shells": {"Y 4d": {"electrons_per_atom": 2.6, "centre_eV": -2.58, "lower_mark_eV": -6.5, "upper_mark_eV": -0.4}, "Co 3d": {"electrons_per_atom": 7.9, "centre_eV": -2.3, "lower_mark_eV": -3.9, "upper_mark_eV": -0.8}, "Zn 3d": {"electrons_per_atom": 9.9, "centre_eV": -7.6, "lower_mark_eV": -8.0, "upper_mark_eV": -7.1}}, "states_at_the_fermi_level_per_eV_per_atom": 0.51, "mean_states_per_eV_per_atom_in_ranges_from_the_fermi_level": {"−1.5 to 0 eV": 0.78, "−0.3 to 0 eV": 0.59, "0 to 0.3 eV": 0.5, "0 to 1.5 eV": 0.72}, "shares_at_the_fermi_level_percent": {"Co 3d": 46, "Y 4d": 22, "Zn 3d": 1, "the rest": 30}, "states_at_the_fermi_level_per_eV_per_atom_of_its_element": {"Y 4d": 0.69, "Co 3d": 0.57, "Zn 3d": 0.013}}, "structure": {"cell": {"a": 4.103, "b": 4.946, "c": 8.875}, "sites": [["Y", "1a", 0, 0, 0], ["Y", "1g", 0, 0.5, 0.5], ["Co", "1d", 0.5, 0, 0.5], ["Co", "4v", 0.5, 0.2508, 0.2578], ["Zn", "1f", 0.5, 0.5, 0], ["Zn", "2q", 0, 0, 0.3289], ["Zn", "2r", 0, 0.5, 0.1783]], "relaxed_in": "r²SCAN", "starting_structure": "a calculated one from the Alexandria database"}, "ground_state": {"method": "r²SCAN", "program": "our DFT code", "energy_above_hull_meV_per_atom": 74, "magnetic_order": "ferromagnetic", "kind_of_order_is_decided_in_this_method": false}, "notes_on_the_results": {"notes": ["Within 1.5 eV of the Fermi level the density of states, per eV and atom and averaged over about 0.1 eV, is highest (1.08) at the lower end of that range. Within 1.5 eV of the Fermi level it is lowest (0.47) at +0.10 eV.", "The remaining notes are on the crystal's structure and ground state.", "The magnetic order is undecided, since the lowest states are too close to rank with confidence."]}, "run_times": {"this_property": ["Our DFT code, r²SCAN single point with density of states (12 atoms, 252 k-points, 1,664-point k-mesh for the density of states, spin-polarised): 71 s on 16 vCPUs (AMD EPYC)."]}}